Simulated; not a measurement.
{"formula": "Fe3(PO4)2·8H2O", "space_group": "C2/m", "property": "a calculation that gave no result", "of": {"calculation": "the peeling of one layer"}, "method": {"name": "the peeling of one layer, for the crystal as relaxed in r²SCAN+U+rVV10 (U = 2.5 eV on Fe)", "program": "The DFT code for the ground state"}, "notes": ["Those differ slightly, which adds to the error of any difference between the runs, and can by itself fail a check.", "The remaining notes are on the crystal's structure and ground state.", "In our tests on oxides, the gap in r²SCAN with a U missed measured ones by 0.5 eV on average, and was about as often too wide as too narrow.", "r²SCAN+U+rVV10 can choose the wrong magnetic order, or give one to a crystal that really has none."], "caution": "The crystal's structure or ground state is in some doubt; see the notes after the results.", "structure": {"cell": {"a": 10.027, "b": 13.078, "c": 4.693, "beta": 104.25}, "sites": [["Fe", "2a", 0, 0, 0], ["Fe", "4g", 0, 0.3862, 0], ["H", "8j", 0.0399, 0.2137, 0.2894], ["H", "8j", 0.1295, 0.0845, 0.6343], ["H", "8j", 0.1317, 0.2971, 0.49], ["H", "8j", 0.1905, 0.1318, 0.9463], ["P", "4i", 0.3135, 0, 0.3753], ["O", "4i", 0.1563, 0, 0.3676], ["O", "4i", 0.3919, 0, 0.6985], ["O", "8j", 0.103, 0.1196, 0.7984], ["O", "8j", 0.1045, 0.2695, 0.29], ["O", "8j", 0.157, 0.4014, 0.7803]], "relaxed_in": "r²SCAN+U+rVV10 (U = 2.5 eV on Fe)", "starting_structure": "a measured one from the Crystallography Open Database"}, "ground_state": {"method": "r²SCAN+U+rVV10", "program": "dft", "energy_above_hull_meV_per_atom": 0, "magnetic_order": "ferrimagnetic", "kind_of_order_is_decided_in_this_method": false}, "notes_on_the_results": {"notes": ["One of the crystal's layers was to be taken out into vacuum, but its electrons with a U went into other orbitals than they fill in the crystal.", "The remaining notes are on the crystal's structure and ground state.", "The magnetic order is undecided, since the lowest states are too close to rank with confidence.", "In rougher runs, whose k-points may differ, another magnetic order has nearly the lowest one's energy, and a gap in r²SCAN+U+rVV10 that is about 0.4 eV narrower."]}, "run_times": {"this_calculation": ["r²SCAN+U+rVV10 single point, 2 runs (37 atoms, spin-polarised): 34 s (75 k-points) and 55 s (15 k-points, cell with vacuum) on 16 vCPUs (AMD EPYC).", "r²SCAN+U+rVV10 single point (37 atoms, 15 k-points, spin-polarised, cell with vacuum): 3.6 min on 16 vCPUs (AMD EPYC).", "Together these used 81 vCPU-minutes."]}}